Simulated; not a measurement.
{"material": "amorphous Si₇₅H₂₀C₅ at 2.280 g/cm³", "family": "covalent amorphous films", "design": {"base": "Si", "second": "C", "second_percent": 5, "third": "H", "third_percent": 20, "fourth": null, "fourth_percent": 0, "packing": 101}, "nominal_atomic_percent": {"C": 5.0, "H": 20.0, "Si": 75.0}, "method": "One cell of this glass, which learned potentials quenched from the melt and DFT then relaxed. One cell's values scatter about the glass's. Springs hindered gas molecules from forming while it was hot, and where there is Si they also hinder any O from bonding to C or H. The density is an input. So fast a quench leaves far more dangling bonds than a real film has, and the composition may really crystallise or unmix. VASP then calculated the cells in r²SCAN+rVV10 at one k-point, without spin. A cell counts as relaxed if no force is over 0.15 eV/Å. A learned potential proposes how the ions follow a strain or a field, and directions in which it slides are pinned. That can leave one cell's modulus a fifth too high. The moduli are Voigt's averages, an upper bound. Neighbours are counted within 0.4 Å of the sum of their covalent radii but not across four-membered rings, and their means are over the atoms other than hydrogen. The mean bond length averages each kind of bond's median, and leaves out bonds to hydrogen. The formation energy is from the elements' crystals and molecules, whose runs had their own cutoff and k-meshes, with no correction. The electrons' responses are plain r²SCAN's. The spectrum is of independent electrons on a finer mesh, with the empty bands raised by HSE06's shift. The index is at 633 nm, from ε∞ in a finite field, with that spectrum's dispersion. A defect's absorption can pull a cell's index below √ε∞.", "check_against_measurements": {"summary": "Against measurements on deposited films, at their measured densities, this method's mean error, and its root-mean-square error in a change, were: Young's modulus 15% high and 31% (9 cases, and 4 with no value); index 31% high and 76% (10 cases, and 7 with no value); dielectric constant κ 4% low and 23% (13 cases, and 1 with no value). Over amorphous materials of all sorts, they were 1% high and 2% for 50 bond lengths, and 1% high and 13% for 53 coordination numbers. The index did no better than predicting no change. No formation energy or thermal conductivity was compared.", "properties": {"Young's modulus": {"bar": "missed, with an error in a change of 31%, against a bar of 22% and 143% for predicting no change", "least_change_taken_as_resolved": "37%"}, "dielectric constant κ": {"bar": "missed, with an error in a change of 23%, against a bar of 15% and 40% for predicting no change", "least_change_taken_as_resolved": "27%"}, "mean bond length": {"bar": "missed, with an error in a change of 2.7% among films, against a bar of 2% and 22% for predicting no change", "least_change_taken_as_resolved": "4%"}, "mean coordination number": {"bar": "missed, with an error in a change of 13% (15% among films), against a bar of 10% and 69% for predicting no change", "least_change_taken_as_resolved": "17%"}}, "failed": {"refractive index": "an error in a change of 76%, against a bar of 3.5% and 18% for predicting no change"}}, "caution": "Some of these results are doubtful; see the notes after them.", "atoms_in_the_cell": {"C": 6, "H": 24, "Si": 90}, "density_g_per_cm3": 2.28, "youngs_modulus_gpa": 105.101, "mean_coordination": 4.01, "mean_bond_length_angstrom": 2.294, "formation_energy_ev_per_atom": 0.224, "pressure_gpa": 3.013, "bulk_modulus_gpa": 72.497, "shear_modulus_gpa": 41.76, "failures": [], "structure_from_the_learned_potential": {"cubic_cell_side_angstrom": 12.41, "positions_angstrom": {"C": [[11.401, 4.186, 6.816], [12.04, 3.491, 1.941], [6.965, 6.705, 5.16], [11.147, 0.493, 1.734], [0.051, 5.858, 8.987], [0.524, 6.532, 5.653]], "H": [[6.013, 10.157, 2.866], [4.922, 5.755, 0.895], [0.679, 6.435, 6.734], [9.238, 2.133, 5.11], [0.984, 5.786, 8.429], [2.263, 5.584, 1.772], [11.442, 3.615, 1.032], [6.872, 11.015, 9.996], [0.96, 4.613, 12.004], [1.173, 3.965, 5.171], [0.096, 5.083, 9.752], [11.536, 5.59, 12.118], [10.404, 11.5, 3.903], [0.021, 10.724, 4.204], [8.551, 4.537, 5.709], [10.489, 3.694, 6.471], [10.937, 8.046, 9.274], [6.422, 2.012, 5.358], [11.121, 12.268, 2.627], [2.269, 3.944, 2.891], [1.666, 8.398, 4.11], [0.518, 4.111, 1.807], [6.184, 8.901, 10.561], [12.346, 9.188, 5.982]], "Si": [[6.957, 1.544, 11.196], [1.164, 1.213, 4.247], [10.933, 5.563, 7.95], [8.715, 11.607, 6.29], [9.61, 12.209, 9.622], [8.749, 2.53, 12.285], [2.664, 10.967, 5.99], [9.498, 7.871, 12.077], [5.209, 2.264, 6.195], [4.738, 1.868, 11.451], [12.216, 2.39, 10.037], [0.874, 10.145, 0.564], [5.512, 5.01, 12.147], [5.089, 2.716, 2.968], [5.715, 9.888, 9.534], [4.028, 10.903, 10.836], [3.971, 1.807, 1.158], [3.381, 4.014, 3.874], [4.856, 11.427, 5.203], [10.032, 3.147, 10.383], [2.461, 10.563, 2.204], [8.913, 9.05, 3.078], [7.042, 7.734, 1.98], [9.899, 7.26, 6.746], [0.157, 8.078, 1.418], [11.695, 7.95, 5.466], [5.313, 9.469, 4.004], [4.148, 6.819, 9.59], [5.419, 6.355, 6.129], [7.794, 11.89, 10.967], [5.294, 0.895, 8.049], [11.071, 4.179, 3.405], [1.321, 9.108, 9.039], [12.247, 7.515, 9.779], [2.264, 9.476, 11.143], [8.384, 7.209, 10.176], [5.149, 8.376, 0.712], [1.395, 11.297, 4.1], [9.992, 10.565, 8.041], [2.313, 3.143, 7.641], [6.417, 11.567, 6.908], [11.635, 7.071, 11.979], [2.648, 8.862, 6.999], [8.647, 5.968, 5.272], [7.529, 4.31, 0.694], [11.027, 8.021, 3.255], [2.965, 0.535, 10.866], [3.669, 8.537, 2.506], [9.539, 9.887, 0.836], [8.624, 6.304, 1.129], [7.085, 4.511, 8.885], [0.03, 2.883, 7.69], [12.312, 10.928, 8.774], [9.802, 6.066, 3.143], [5.501, 0.458, 3.453], [4.214, 11.992, 1.742], [9.446, 1.386, 1.829], [3.943, 6.225, 4.3], [9.143, 2.903, 3.591], [7.062, 3.957, 2.938], [12.222, 1.134, 6.19], [0.184, 1.689, 2.057], [7.201, 8.545, 5.033], [9.259, 5.134, 9.454], [1.551, 3.414, 11.355], [5.353, 10.608, 0.307], [2.96, 2.448, 5.475], [3.86, 3.876, 10.848], [7.581, 11.055, 0.65], [11.377, 11.551, 0.377], [4.697, 8.038, 7.671], [1.826, 1.615, 0.354], [6.241, 6.169, 3.521], [9.192, 1.819, 8.573], [6.677, 9.315, 7.415], [8.747, 8.583, 8.287], [11.724, 0.027, 10.567], [9.848, 1.201, 6.405], [1.305, 12.2, 7.414], [7.674, 0.012, 2.538], [2.896, 1.074, 8.612], [6.263, 6.181, 10.306], [12.341, 4.772, 5.29], [3.37, 7.532, 11.761], [6.964, 2.21, 9.04], [5.545, 4.359, 7.197], [3.777, 4.66, 8.669], [8.96, 11.15, 4.034], [2.087, 7.424, 5.162], [2.235, 7.018, 1.396]]}}, "structure_relaxed_by_dft": {"cubic_cell_side_angstrom": 12.41, "positions_angstrom": {"C": [[11.393, 4.171, 6.812], [12.022, 3.516, 1.927], [6.958, 6.715, 5.174], [11.148, 0.508, 1.715], [0.05, 5.864, 8.996], [0.516, 6.5, 5.65]], "H": [[6.003, 10.141, 2.824], [4.907, 5.734, 0.966], [0.696, 6.389, 6.73], [9.113, 2.084, 4.966], [0.999, 5.768, 8.461], [2.172, 5.552, 1.786], [11.413, 3.639, 1.019], [6.91, 11.009, 9.943], [0.973, 4.653, 12.002], [1.152, 3.942, 5.138], [0.064, 5.109, 9.791], [11.55, 5.606, 12.037], [10.447, 11.62, 3.939], [0.055, 10.714, 4.224], [8.573, 4.541, 5.725], [10.481, 3.659, 6.475], [10.936, 8.07, 9.267], [6.46, 2.016, 5.371], [11.121, 12.279, 2.613], [2.237, 3.959, 2.886], [1.625, 8.389, 4.103], [0.49, 4.16, 1.794], [6.141, 8.872, 10.544], [12.344, 9.166, 6.033]], "Si": [[6.977, 1.518, 11.208], [1.142, 1.22, 4.248], [10.938, 5.548, 7.947], [8.75, 11.628, 6.322], [9.61, 12.199, 9.663], [8.755, 2.544, 12.292], [2.708, 10.965, 5.968], [9.518, 7.873, 12.085], [5.218, 2.239, 6.179], [4.759, 1.845, 11.446], [12.233, 2.409, 10.03], [0.86, 10.152, 0.552], [5.482, 5.031, 12.177], [5.09, 2.728, 2.962], [5.698, 9.894, 9.529], [4.011, 10.886, 10.83], [4.007, 1.786, 1.153], [3.36, 4.007, 3.859], [4.908, 11.416, 5.212], [10.03, 3.144, 10.401], [2.474, 10.572, 2.171], [8.925, 9.102, 3.111], [7.048, 7.77, 1.951], [9.897, 7.246, 6.77], [0.136, 8.08, 1.442], [11.689, 7.934, 5.493], [5.292, 9.468, 3.969], [4.142, 6.816, 9.585], [5.417, 6.324, 6.153], [7.789, 11.846, 11.005], [5.317, 0.904, 8.069], [11.035, 4.159, 3.405], [1.319, 9.134, 8.991], [12.255, 7.543, 9.754], [2.243, 9.456, 11.13], [8.398, 7.185, 10.193], [5.113, 8.36, 0.692], [1.421, 11.302, 4.082], [9.983, 10.568, 8.061], [2.309, 3.161, 7.636], [6.439, 11.574, 6.943], [11.66, 7.096, 11.96], [2.66, 8.855, 6.966], [8.646, 5.969, 5.275], [7.499, 4.32, 0.702], [11.011, 8.049, 3.286], [2.964, 0.531, 10.865], [3.638, 8.54, 2.481], [9.58, 9.893, 0.831], [8.624, 6.317, 1.138], [7.068, 4.506, 8.911], [0.028, 2.876, 7.696], [12.321, 10.974, 8.736], [9.815, 6.074, 3.153], [5.511, 0.458, 3.452], [4.252, 11.973, 1.716], [9.438, 1.398, 1.809], [3.943, 6.209, 4.327], [9.094, 2.876, 3.589], [7.047, 3.997, 2.952], [12.234, 1.106, 6.216], [0.181, 1.715, 2.047], [7.193, 8.554, 4.985], [9.256, 5.117, 9.444], [1.548, 3.434, 11.374], [5.367, 10.577, 0.272], [2.961, 2.446, 5.468], [3.858, 3.86, 10.882], [7.584, 11.001, 0.679], [11.378, 11.571, 0.339], [4.711, 8.045, 7.666], [1.853, 1.625, 0.37], [6.226, 6.218, 3.505], [9.206, 1.793, 8.612], [6.701, 9.31, 7.378], [8.738, 8.566, 8.312], [11.756, 0.058, 10.541], [9.92, 1.209, 6.481], [1.371, 12.211, 7.395], [7.695, 0.0, 2.539], [2.928, 1.09, 8.611], [6.252, 6.193, 10.341], [12.323, 4.746, 5.28], [3.328, 7.504, 11.755], [6.981, 2.213, 9.063], [5.538, 4.338, 7.218], [3.775, 4.652, 8.7], [9.018, 11.197, 4.057], [2.07, 7.404, 5.142], [2.197, 6.986, 1.411]]}}, "notes_on_the_results": {"known_limit": "A later test found that the cells of amorphous Si₇₅H₂₀C₅ at 2.280 g/cm³ (a packing of 101) have partly unmixed. On average, Si is 94% of the atoms in a cell's richer half and 59% in the other, where a random mix would give about 82% and 68%. The means over the cells may therefore depend on their size, and needn't be a uniform film's. "}, "run_times": ["melt and quenches on learned NEPs in LAMMPS, and an anneal on PET-MAD-S 1.6, 6 runs (119 to 120 atoms): 3,176 to 5,614 s each on 4 vCPUs (AMD EPYC, Intel Xeon).", "r²SCAN+rVV10 relaxation in VASP, 6 runs (119 to 120 atoms): 429 to 1,180 s each on 16 vCPUs (AMD EPYC, Intel Xeon).", "r²SCAN response to a field in VASP, with no result, 3 runs: 106 to 3,780 s each on 16 vCPUs (AMD EPYC, Intel Xeon).", "r²SCAN+rVV10 elastic constants in VASP, 6 runs (119 to 120 atoms): 834 to 2,376 s each on 16 vCPUs (AMD EPYC).", "HSE06 levels in VASP, 4 runs (119 to 120 atoms): 123 to 148 s each on 16 vCPUs (AMD EPYC, Intel Xeon).", "r²SCAN optical spectrum in VASP, 4 runs (119 to 120 atoms): 680 to 1,256 s each on 16 vCPUs (AMD EPYC, Intel Xeon).", "r²SCAN response to a field in VASP (120 atoms): 1,167 s on 16 vCPUs (Intel Xeon).", "r²SCAN+rVV10 force constants in VASP (120 atoms): 978 s on 16 vCPUs (AMD EPYC)."]}